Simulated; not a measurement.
{"formula": "Pd5SnAs", "space_group": "P4/mmm", "property": "orbital make-up of the electronic states", "method": {"name": "r²SCAN, with Löwdin's projections of the states", "program": "our DFT code", "known_error": "In our tests on 61 crystals, our DFT code and VASP agreed within 0.05 eV on a centre and 1 point on a share nine times in ten, but another choice of orbitals often changes a share by 10 to 60% of itself, and typically moves a centre by 0.1 eV, or by 0.3 for an early metal's d and 0.7 for a metal's p."}, "notes": ["Our DFT code projects the states on free atoms' orbitals, made orthogonal by Löwdin's method, and our own script averages over energy, so counts and shares are approximate.", "A shell's centre is the mean energy of the middle 80% of its filled states, over all its element's atoms, and its marks are the means around their 10% and 90% points. Its count includes its share of the bonds, so a formally empty shell has one too.", "Energies are from the Fermi level, and states are counted down to −12 eV, or −17 for Sn 5s, Sn 5p, As 4s and As 4p. A shell may have gaps between its marks, so its centre is a mean and needn't be a level. Weight in a distant band can pull a mark far out, and the centre too.", "Densities of states are of both spins, and are converged to about 5%, except beside narrow peaks and in dips. Those at the Fermi level are averaged over about 0.1 eV, so beside a steep edge they take in its tail.", "The rest of the states lies in shells that aren't named, such as most elements' outer s, or in no orbital, as between the atoms. Most metals' empty p shells aren't projected on, so their neighbours' counts and shares take in part of that weight.", "These states are calculated without spin–orbit coupling, which would split Sn 5p."], "values": {"filled_shells": {"Pd 4d": {"electrons_per_atom": 9.3, "centre_eV": -3.39, "lower_mark_eV": -5.4, "upper_mark_eV": -1.7}, "Sn 5s": {"electrons_per_atom": 1.4, "centre_eV": -8.21, "lower_mark_eV": -9.8, "upper_mark_eV": -1.7}, "Sn 5p": {"electrons_per_atom": 2.5, "centre_eV": -4.35, "lower_mark_eV": -6.2, "upper_mark_eV": -1.0}, "As 4s": {"electrons_per_atom": 1.6, "centre_eV": -12.62, "lower_mark_eV": -13.3, "upper_mark_eV": -5.8}, "As 4p": {"electrons_per_atom": 3.5, "centre_eV": -5.12, "lower_mark_eV": -6.7, "upper_mark_eV": -1.3}}, "states_at_the_fermi_level_per_eV_per_atom": 0.5, "mean_states_per_eV_per_atom_in_ranges_from_the_fermi_level": {"−1.5 to 0 eV": 0.41, "−0.3 to 0 eV": 0.34, "0 to 0.3 eV": 0.59, "0 to 1.5 eV": 0.43}, "shares_at_the_fermi_level_percent": {"Pd 4d": 52, "Sn 5p": 19, "As 4p": 13, "As 4s": 3, "Sn 5s": 2, "the rest": 11}, "states_at_the_fermi_level_per_eV_per_atom_of_its_element": {"Pd 4d": 0.37, "Sn 5s": 0.058, "Sn 5p": 0.67, "As 4s": 0.1, "As 4p": 0.47}}, "structure": {"cell": {"a": 4.026, "c": 7.019}, "sites": [["Pd", "1a", 0, 0, 0], ["Pd", "4i", 0, 0.5, 0.2872], ["Sn", "1c", 0.5, 0.5, 0], ["As", "1b", 0, 0, 0.5]], "relaxed_in": "r²SCAN", "starting_structure": "a calculated one, made by putting other elements into a structure from the Materials Project or the Crystallography Open Database and relaxing it with the learned potential PET-OMat"}, "ground_state": {"method": "r²SCAN", "program": "our DFT code", "energy_above_hull_meV_per_atom": 0, "magnetic_order": "none"}, "repeats": [{"of": "the analysis of the shells", "report": ["Our own script projected VASP's r²SCAN states of our DFT code's structure on free atoms' orbitals, made orthogonal by Löwdin's method, so counts and shares are approximate.", "Filled states per atom, of the shells that this analysis covers, with their centre, and in brackets their mean energies around the 10% and the 90% mark: Pd 4d, 9.3 electrons at −3.39 eV (−5.43 to −1.72); Sn 5s, 1.4 electrons at −8.18 eV (−9.77 to −1.65); Sn 5p, 2.5 electrons at −4.37 eV (−6.26 to −0.97); As 4s, 1.6 electrons at −12.70 eV (−13.26 to −6.34); As 4p, 3.5 electrons at −5.14 eV (−6.75 to −1.33).", "Energies are from the Fermi level, and states are counted down to −12 eV, or −17 for Sn 5s, Sn 5p, As 4s and As 4p. A shell may have gaps between its marks, and a little weight in a distant band can pull either one far out."]}, {"of": "the analysis of the Fermi level", "report": ["Our own script projected VASP's r²SCAN states of our DFT code's structure on free atoms' orbitals, made orthogonal by Löwdin's method, so counts and shares are approximate.", "States at the Fermi level, per eV and per atom of each element: Pd 4d 0.382, Sn 5s 0.060, Sn 5p 0.682, As 4s 0.101 and As 4p 0.478. So the states there are 53% Pd 4d, 2% Sn 5s, 19% Sn 5p, 3% As 4s, 13% As 4p and 11% in other orbitals.", "All the states, of both spins, per eV and atom: 0.519 at the Fermi level. Below it they average 0.336 over 0.3 eV and 0.411 over 1.5 eV, and above it 0.588 and 0.428.", "Within 1.5 eV of the Fermi level, and averaged over about 0.1 eV, that density is highest (1.29) at the lower end of that range. It is lowest (0.12) at −0.65 eV."]}], "notes_on_the_results": {"notes": ["Within 1.5 eV of the Fermi level the density of states, per eV and atom and averaged over about 0.1 eV, is highest (1.29) at the lower end of that range. Within 1.5 eV of the Fermi level it is lowest (0.12) at −0.65 eV."]}, "run_times": {"this_property": ["Our DFT code, r²SCAN single point with density of states (7 atoms, 405 k-points, 2,560-point k-mesh for the density of states): 39 s on 4 vCPUs (AMD EPYC)."]}}